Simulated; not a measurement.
{"formula": "MgNi4Zn", "space_group": "F-43m", "property": "relaxed structure and formation energy", "method": {"name": "r²SCAN", "program": "dft", "known_error": "On alloys and other crystals with few anions or none in our tests, it missed measured formation enthalpies by 0.05 eV per atom and volumes by 1.5% on average. Its competing phases and elements may have used any of our builds. Put on one zero, their energies agreed within 0.13 meV per atom in nine of ten, but about one magnetic run in fifty ended in another state."}, "notes": ["A learned potential took the relaxation's first steps, and DFT finished it. No distortion of lower symmetry was looked for, except any that an order of spins or orbitals brings, so the crystal may be unstable against one.", "The hull is built from a list of measured and predicted phases of these elements, in the same method. Most of those were relaxed by a learned potential and then loosely by DFT, which in a few left the potential's cell as it was.", "In our tests the cohesive energies of 22 transition metals missed by 0.4 eV per atom on average, and a compound carries its elements' errors in proportion.", "The states at the Fermi level are averaged over about 0.1 eV.", "The formation energy is relative to hcp Mg, ferromagnetic fcc Ni and hcp Zn.", "Our list of phases has no other structure of this formula, so none was compared."], "values": {"formation_energy_eV_per_atom": -0.088, "energy_above_hull_meV_per_atom": 80, "cohesive_energy_eV_per_atom": 3.72, "band_gap_eV": 0.0, "states_at_fermi_level_per_eV_per_atom": 0.9, "unenhanced_sommerfeld_coefficient_mJ_per_K2_per_mol_of_atoms": 2.11, "density_g_per_cm3": 7.35, "volume_Å3_per_atom": 12.22, "magnetic_order": "none", "list_of_orders": [{"order": "no moments", "energy_meV_per_magnetic_atom": 0}, {"order": "parallel spins (0.3 μB on Ni)", "energy_meV_per_magnetic_atom": 4.7}], "dimensions_of_bonding": 3, "is_polar": false, "nearest_neighbours_Å": {"Ni–Ni": 2.34, "Mg–Ni": 2.75, "Ni–Zn": 2.75}, "neighbours": {"Mg": "12 Ni at 2.75 Å and 4 Zn at 2.88 Å", "Ni": "6 Ni (3 at 2.34 and 3 at 2.36 Å), 3 Zn at 2.75 Å and 3 Mg at 2.75 Å [icosahedron]", "Zn": "12 Ni at 2.75 Å and 4 Mg at 2.88 Å"}, "lowest_mixture_of_other_formulas": [{"formula": "MgNi2", "space_group": "P6_3/mmc", "share_of_atoms": 0.5, "formation_energy_eV_per_atom": -0.167, "structure_is_from": "the Materials Project"}, {"formula": "NiZn", "space_group": "P4/mmm", "share_of_atoms": 0.333, "formation_energy_eV_per_atom": -0.254, "structure_is_from": "the Materials Project"}, {"formula": "Ni", "share_of_atoms": 0.167}], "energy_above_that_mixture_meV_per_atom": 80}, "structure": {"cell": {"a": 6.644}, "sites": [["Mg", "4a", 0, 0, 0], ["Ni", "16e", 0.6247, 0.6247, 0.6247], ["Zn", "4c", 0.25, 0.25, 0.25]], "relaxed_in": "r²SCAN", "before_relaxation": {"source": "a calculated one from the Alexandria database", "space_group": "F-43m", "cell": {"a": 6.739}, "sites": [["Mg", "4a", 0, 0, 0], ["Ni", "16e", 0.6248, 0.6248, 0.6248], ["Zn", "4c", 0.25, 0.25, 0.25]]}}, "notes_on_the_results": {"notes": ["This is the lowest state found from eight collinear starts. The list's distances and energies, per Ni, are from rougher runs with fewer k-points, on the structure relaxed from parallel spins."]}, "run_times": {"relaxation_and_ground_state": ["The learned potential PET-OMat, first guess at the structure, which DFT may not use (6 atoms): 10 s on 4 vCPUs (AMD EPYC).", "r²SCAN single point, 10 runs: from 7 s (6 atoms, 9×9×9 k-mesh, light settings) to 36 s (12 atoms, 432 k-points, spin-polarised, light settings) on 4 vCPUs (AMD EPYC), summing to 2.6 min.", "r²SCAN single point, 2 runs (12 atoms, 432 k-points, spin-polarised, light settings): 11 to 16 s each on 16 vCPUs.", "r²SCAN relaxation, 2 runs (6 atoms, 8×8×8 k-mesh, spin-polarised, 6 steps): 25 to 27 s each on 4 vCPUs (AMD EPYC).", "r²SCAN single point with band energies (6 atoms, 9×9×9 k-mesh, bands at 108 k-points): 11 s on 4 vCPUs (AMD EPYC).", "Together these used 23 vCPU-minutes."]}}